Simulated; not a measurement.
{"formula": "C12H12Br2CdN2O2", "space_group": "P-1", "property": "Seebeck coefficient against doping and temperature", "of": {"carriers": "electrons"}, "method": {"name": "Boltzmann equation at a constant relaxation time, on HSE06's bands with spin–orbit coupling, as our own script fitted them to its levels and r²SCAN's", "program": "The DFT code and BoltzTraP2 26.3.1", "known_error": "In our only tests with gaps over 1 eV in r²SCAN, on three oxides and TiCoSb, whose gaps reach 2.2 eV, it fell short of all 14 measured coefficients, typically by a third. Our checks add no k-points between the lines that a note describes, so a value can occasionally be off by several times what they show, above all where many bands cross near an edge, as in a supercell."}, "notes": ["Each mass is that of one parabolic band with as many electrons and the same conductivity or Seebeck coefficient.", "While one sign of carrier conducts, the coefficient depends on how the relaxation time changes with energy, and not on its length. The second set of values has scattering in proportion to the density of states, which in doped crystals missed measurements by more, nearly always falling short, and sometimes had the wrong sign.", "The highest power factor is sought among the dopings of 10¹⁷ to 10²¹ per cm³ that give the coefficient the carriers' own sign, and leave the Fermi level within 0.5 eV of the gap.", "Doping only moves the Fermi level in the static crystal's bands, which is crude at 10²¹ per cm³. Phonon drag and polarons are left out, and whether the crystal can be so doped or so heated isn't calculated.", "The remaining notes are on the crystal's structure and ground state.", "The gap in r²SCAN+rVV10 is typically 20 to 30% too narrow, by our tests."], "caution": "Some of these results are doubtful; see the notes after them.", "values": {"net_doping_per_cm3": [1e+18, 1e+19, 1e+20, 1e+21], "seebeck_coefficient_microvolt_per_K": {"300 K": [-604, -407, -217, -54], "600 K": [-676, -478, -280, -85], "900 K": [-704, -505, -306, -103]}, "seebeck_coefficient_with_scattering_by_density_of_states_microvolt_per_K": {"300 K": [-546, -349, -166, -74], "600 K": [-657, -459, -267, -99], "900 K": [-700, -502, -306, -112]}, "seebeck_coefficient_by_axis_microvolt_per_K": {"best conducting": {"300 K": [-624, -426, -236, -62], "600 K": [-691, -492, -294, -91], "900 K": [-713, -514, -315, -106]}, "second": {"300 K": [-565, -367, -173, -2], "600 K": [-627, -429, -231, -46], "900 K": [-667, -469, -271, -90]}, "third": {"300 K": [-566, -368, -173, 20], "600 K": [-619, -420, -221, -16], "900 K": [-648, -450, -250, -50]}}, "conductivity_over_relaxation_time_1e18_per_ohm_m_s": {"300 K": [0.012, 0.12, 1.1, 8.1], "600 K": [0.0093, 0.093, 0.9, 7.3], "900 K": [0.0079, 0.079, 0.78, 6.5]}, "conductivity_over_relaxation_time_by_axis_1e18_per_ohm_m_s": {"best conducting": {"300 K": [0.024, 0.24, 2.4, 21], "600 K": [0.022, 0.22, 2.1, 19], "900 K": [0.02, 0.2, 1.9, 17]}, "second": {"300 K": [0.0084, 0.083, 0.73, 2.3], "600 K": [0.0045, 0.045, 0.41, 2.0], "900 K": [0.0031, 0.031, 0.29, 1.9]}, "third": {"300 K": [0.0033, 0.033, 0.29, 0.82], "600 K": [0.0017, 0.017, 0.16, 0.67], "900 K": [0.0011, 0.011, 0.11, 0.56]}}, "fermi_level_above_the_conduction_band_bottom_eV": {"300 K": [-0.12, -0.06, 0.01, 0.12], "600 K": [-0.3, -0.18, -0.05, 0.12], "900 K": [-0.49, -0.31, -0.13, 0.11]}, "conductivity_mass_in_electron_masses": {"300 K": [2.4, 2.4, 2.5, 3.5], "600 K": [3.0, 3.0, 3.1, 3.9], "900 K": [3.6, 3.6, 3.6, 4.3]}, "seebeck_mass_in_electron_masses": {"300 K": [2.4, 2.4, 2.4, 1.8], "600 K": [2.1, 2.1, 2.0, 1.5], "900 K": [1.7, 1.7, 1.7, 1.2]}, "highest_power_factor_over_relaxation_time_1e10_W_per_m_K2_s": {"300 K": 5.8, "600 K": 9.0, "900 K": 10}, "doping_at_that_power_factor_per_cm3": {"300 K": 2e+20, "600 K": 3e+20, "900 K": 4e+20}, "seebeck_coefficient_at_that_power_factor_microvolt_per_K": {"300 K": -160, "600 K": -183, "900 K": -190}, "gap_of_these_bands_eV": 3.46}, "structure": {"cell": {"a": 4.011, "b": 7.966, "c": 9.972, "alpha": 83.56, "beta": 83.28, "gamma": 84.32}, "sites": [["N", "2i", 0.0224, 0.2136, 0.7972], ["H", "2i", 0.0359, 0.6003, 0.0653], ["H", "2i", 0.0717, 0.909, 0.6873], ["H", "2i", 0.1689, 0.4154, 0.332], ["H", "2i", 0.1951, 0.5907, 0.7535], ["H", "2i", 0.3896, 0.6125, 0.1505], ["H", "2i", 0.3374, 0.7063, 0.5263], ["Cd", "1a", 0, 0, 0], ["C", "2i", 0.0242, 0.508, 0.7216], ["C", "2i", 0.1151, 0.6182, 0.1634], ["C", "2i", 0.1921, 0.2382, 0.6802], ["C", "2i", 0.264, 0.9472, 0.6072], ["C", "2i", 0.3555, 0.1132, 0.5914], ["C", "2i", 0.409, 0.8349, 0.5164], ["O", "2i", 0.2161, 0.4004, 0.6263], ["Br", "2i", 0.4208, 0.188, 0.1024]], "relaxed_in": "r²SCAN+rVV10", "starting_structure": "a measured one from the Crystallography Open Database"}, "ground_state": {"method": "r²SCAN+rVV10", "program": "dft", "energy_above_hull_meV_per_atom": 217, "magnetic_order": "none"}, "notes_on_the_results": {"notes": ["The bands are r²SCAN's, corrected by a fit to HSE06's own levels at 40 k-points. Near the edges the fit misses a point that is left out of it by about 3 meV, on average.", "The bands have a gap of 3.46 eV, against a gap of 2.74 eV in r²SCAN with spin–orbit coupling.", "Within 0.3 eV of their bottom, the conduction bands have minima at the zone-boundary point k = (0, 0, 0.5) (one valley). Here k is in the reciprocal axes of the conventional cell. Valleys with a barrier of under 15 meV between them count as one. Where two bands cross, the interpolation can make the crossing look like a valley.", "The sums count the calculated bands' states within 1.2 eV of the band edges, with BoltzTraP2's limit on the Fermi function's argument (fd._FD_XMAX) set to 60. For the second set, our script finds the mean squared velocity at each energy in bins of 0.005 meV, on up to eight randomly shifted k-meshes.", "BoltzTraP2 interpolated the bands from 760 k-points that symmetry leaves distinct, and misses further points near the edges by about 1 meV. The crystal's lattice planes lie up to 9.9 Å apart, so each k-point near a band edge was put on a line of 12 across the zone, at right angles to those planes. As a check, the sums were repeated with lines of half as many, and with a Fourier series that is smoother from one line to the next, each time with other random shifts. That changes the given tables of Seebeck coefficients and conductivities by 1% or less, with a coefficient's size taken as at least 86 μV/K and at most 500.", "The values without an axis are for grains of all orientations side by side. In so low a symmetry the axes are the conductivity's principal ones, which are found anew at each doping and temperature. It can conduct under 5% as well along the third as it does at best, so the coefficient there is of little use."]}, "run_times": {"this_property": ["r²SCAN single point, 2 runs (31 atoms): 7 s (36 k-points) and 19 s (144 k-points) on 16 vCPUs (AMD EPYC).", "r²SCAN single point with band energies, 3 runs (31 atoms, 36 k-points): from 6 s (bands at 15 k-points) to 15 s (bands at 114 k-points) on 16 vCPUs (AMD EPYC), summing to 30 s.", "r²SCAN+SOC single point with band energies, 5 runs (31 atoms, 36 k-points): from 18 s (bands at 10 k-points) to 43 s (bands at 85 k-points) on 16 vCPUs (AMD EPYC), summing to 2.9 min.", "Gaussian-process model of a hybrid's correction to the bands, 3 runs: 1 to 2 s each on 4 vCPUs (Intel Xeon), summing to 4 s.", "HSE06+SOC single point with band energies, 2 runs (31 atoms, 16 k-points, light settings): 2.0 min (bands at 12 k-points) and 2.3 min (bands at 18 k-points) on 16 vCPUs (AMD EPYC).", "r²SCAN+SOC single point with band energies, 4 runs (31 atoms, 36 k-points): from 1.8 min to 3.0 min (both of those: bands at 123 k-points) on 16 vCPUs (Intel Xeon), summing to 9.0 min.", "BoltzTraP2, band interpolation and Boltzmann transport, 3 runs (31 atoms, 8 bands): from 10 s (382 irreducible k-points) to 13 s (760 irreducible k-points) on 4 vCPUs (AMD EPYC), summing to 34 s.", "BoltzTraP2, band interpolation and search for valleys (31 atoms, 8 bands, 273 irreducible k-points): 2 s on 4 vCPUs (AMD EPYC).", "Together these used 4.6 vCPU-hours."]}}